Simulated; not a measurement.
{"formula": "SnS2", "space_group": "I-42d", "property": "band gap", "method": {"name": "HSE06, without phonons or spin–orbit coupling, but for the values that name the coupling", "program": "dft", "known_error": "In our tests on 150 semiconductors to which it gave 1 to 4 eV, HSE06 missed the measured gap by 0.3 eV on average, and was up to about 1 eV too narrow in ionic ones."}, "notes": ["The change that spin–orbit coupling makes to the gap is from HSE06 made self-consistent with it."], "values": {"band_gap_eV": 2.79, "gap_type": "direct", "valence_top_at": "Γ", "conduction_bottom_at": "Γ", "least_direct_gap_eV": 2.79, "band_gap_with_spin_orbit_eV": 2.78, "least_direct_gap_with_spin_orbit_eV": 2.78}, "measured": ["Measured on SnS2 (berndtite, P-3m1): band gap 2.1 eV.", "Measured on SnS2 (P-3m1): band gap 2.1 eV (n-type).", "Measured on SnS2 (2H, P-3m1): band gap 2.2 eV (indirect).", "Measured on SnS2 (CdI2 type, P-3m1): smallest direct gap 2.88 eV (single crystal, forbidden direct transitions, optical absorption)."], "structure": {"cell": {"a": 5.611, "c": 10.301}, "sites": [["Sn", "4a", 0, 0, 0], ["S", "8d", 0.2629, 0.25, 0.125]], "relaxed_in": "r²SCAN+rVV10", "starting_structure": "a calculated one from the Open Quantum Materials Database"}, "ground_state": {"method": "r²SCAN+rVV10", "program": "dft", "energy_above_hull_meV_per_atom": 108, "band_gap_eV": 2.14, "band_gap_with_spin_orbit_eV": 2.14, "magnetic_order": "none"}, "notes_on_the_results": {"notes": ["The remaining notes are on the crystal's structure and ground state.", "The crystal lies 108 meV per atom above another structure of this formula, a measured one (COD 7038079) in space group P-3m1."]}, "run_times": {"this_property": ["HSE06 single point with band energies (6 atoms, 75 k-points, bands at 6 k-points): 14 s on 16 vCPUs (AMD EPYC).", "HSE06 single point (6 atoms, 3×3×3 k-mesh): 5 s on 16 vCPUs (AMD EPYC).", "HSE06+SOC single point (6 atoms, 3×3×3 k-mesh): 23 s on 16 vCPUs (AMD EPYC).", "Together these used 11 vCPU-minutes."]}}